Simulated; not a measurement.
{"formula": "CuAlO2", "space_group": "R-3m", "property": "point defect", "of": {"defect": "interstitial H"}, "method": {"name": "r²SCAN supercell at one k-point, searched from several starting structures in PBEsol, corrected for its size, and set against HSE06's band edges", "program": "VASP 6.6.1, with our DFT code for the band edges and the permittivity, and pydefect 0.10.1 for the correction", "known_error": "Hydrogen's levels were 0.07 eV from measured ones on average in eight semiconductors, though in wide gaps it came out deep where a shallow state is also seen; formation energies were 0.5 eV off for Schottky and Frenkel pairs, nearly all in halides, and a like calculation of neutral oxygen vacancies was 0.8 eV off."}, "notes": ["Charges from +1 to −1 were calculated, in a supercell of 80 atoms whose images lie 9.9 Å apart. There, at one mean-value k-point, away from Γ, VASP relaxed eleven defect structures with PBEsol, and then, with r²SCAN, the best at each charge that the defect held. A relaxation stops, often at its first step in the second functional, once it is predicted to gain under 4 meV more in the first or 8 meV in the second, and that gain is counted. One that runs out of steps may have up to 50 meV left. The size correction (after Kumagai and Oba) uses a static permittivity of 6.7 to 10.2 by axis.", "H₂ and O₂ are taken as no richer than at 1000 K and 1 bar, and all else is at 0 K. Steam and hydrogen's other gaseous compounds are counted only as solids at 0 K, so in a crystal that hydrogen reduces easily the true formation energy is higher.", "Only its likeliest places were calculated, so a lower one may have been missed. Only the nearest neighbours are listed, so longer bonds may be left out. HSE06 often makes so wide a gap too narrow, by a few tenths of an eV or, in the widest, by over 2 eV, so levels may lie further from one edge or both than is given, and one just inside the true gap may be missed. The edges' error also passes into the formation energies of charged states, and of those with a shallow or localised carrier.", "The remaining notes are on the crystal's structure and ground state.", "r²SCAN puts Cu's and Ag's filled d levels too high, so such a compound's gap is typically 0.8 to 1.5 eV too narrow, and can close."], "caution": "Some of these results are doubtful; see the notes after them.", "values": {"host_band_gap_eV": 3.48, "stable_charges": null, "transition_levels": [{"charges": "+1/0", "above_valence_band_eV": null, "below_conduction_band_eV": null}, {"charges": "0/-1", "above_valence_band_eV": 2.46, "below_conduction_band_eV": 1.02}], "formation_energy_with_fermi_level_at_valence_band_top_eV": {"+1": null, "0": 1.84, "-1": 4.3}, "formation_energy_with_fermi_level_in_mid_gap_eV": 1.84, "growth_for_these_energies": {"favours_the_defect": "most", "chemical_potentials_from_elements_at_0_K_eV": {"H": -0.84}, "in_equilibrium_with": ["elemental Cu", "solid AlO(OH) from the Materials Project"]}, "unpaired_electrons": {"+1": 0, "0": 1, "-1": 0}}, "structure": {"cell": {"a": 2.845, "c": 16.943}, "sites": [["Cu", "3a", 0, 0, 0], ["Al", "3b", 0, 0, 0.5], ["O", "6c", 0, 0, 0.1098]], "relaxed_in": "r²SCAN", "starting_structure": "a calculated one from the Materials Project"}, "ground_state": {"method": "r²SCAN", "program": "our DFT code", "energy_above_hull_meV_per_atom": 0, "magnetic_order": "none"}, "notes_on_the_results": {"notes": ["Aligned by the mean electrostatic potential, HSE06's valence-band top lies 0.87 eV below r²SCAN's, and its conduction-band bottom 0.35 eV above r²SCAN's, whose gap is 2.26 eV with the supercell's settings. Unless it is said below, a deep level stays put while those edges move, so its depth changes by that edge's shift.", "At a charge of +1, it has 3 Cu at 1.68 Å. At a charge of 0, with one unpaired electron and 74% of the atoms' spin on three Cu and one H, it has 3 Cu at 1.67 Å. At a charge of −1, it has 3 Cu at 1.67 Å.", "The following capture's numbers are only for information, and aren't settled, since the energy of one of its two charges isn't. At a charge of +1 the defect can capture an electron from the conduction-band bottom, which frees 2.24 eV. The atoms then move, and give 0.25 eV to phonons, so the emission peaks at 1.99 eV. Of that relaxation, 0.16 eV is the correction for the cell's size, mostly for the ions' polarisation beyond it. The motion and its forces are only those within the cell. By the forces that set off that motion, the phonons' mean energy is 77 meV, and so the Huang–Rhys factor is 3.3. That makes the band 0.33 eV wide at half its height in the cold, and 0.34 eV at 300 K. The two states' parabolas cross 3.9 eV up, which is the classical barrier to capture without light. Any error in HSE06's gap passes into these energies. The atoms' path between the two charges isn't known, so the phonons' energy, the Huang–Rhys factor and the barrier can't be trusted. In our tests in GaN, this method's emission peaks were 0.15 to 0.9 eV too low.", "This method gives each carrier all of its band edge's move from r²SCAN to HSE06, or none of it, though a carrier may really take a part. Carriers that several atoms near the defect share are given none, which may leave the calculated state too low at a charge of +1. So the energy at a charge of +1 turns on that, and isn't settled. That leaves the list of stable charges and the level (+1/0) unsettled.", "These numbers aren't settled, and are only for information. The charges that came out stable are +1, 0 and −1. With the Fermi level at the valence-band top, the formation energy came out at 0.60 eV at a charge of +1. Counted from the valence-band top, the runs put the level (+1/0) at 1.24 eV."]}, "run_times": {"this_property": ["Our DFT code, r²SCAN single point (4 atoms, 256 k-points): 4 s on 4 vCPUs (Intel Xeon).", "Our DFT code, HSE06 single point with band energies (4 atoms, 256 k-points, bands at 5 k-points): 23 s on 16 vCPUs (AMD EPYC).", "Our DFT code, r²SCAN single point with band energies (4 atoms, 500 k-points, bands at 4 k-points): 5 s on 4 vCPUs (AMD EPYC).", "Our DFT code, r²SCAN DFPT Γ-point phonons, permittivity and Born charges with their ground state (4 atoms, 400 k-points, further k-points of its own for the field's response): 13 s on 4 vCPUs (AMD EPYC).", "pydefect, finite-size charge corrections, 12 runs: 2 to 4 s each on 4 vCPUs, summing to 33 s.", "Its runs, timed or not, include those on the perfect crystal, and any on an element, but not those behind its hull of competing phases."]}}